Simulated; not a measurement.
{"material": "amorphous In₅₄Zn₄₆ oxide", "family": "amorphous oxide semiconductors", "design": {"base": "Zn", "second": "In", "second_percent": 54, "third": null, "third_percent": 0, "fourth": null, "fourth_percent": 0}, "nominal_atomic_percent": {"In": 23.79, "O": 55.95, "Zn": 20.26}, "method": "One cell of this glass, which learned potentials quenched from the melt and DFT then relaxed. One cell's values scatter about the glass's. Springs kept the hot anions from pairing. So fast a quench leaves more disorder than a real glass has, and the composition may really crystallise or unmix. VASP then calculated the cells in r²SCAN+rVV10 at one k-point, without spin. A cell counts as relaxed if no force is over 0.15 eV/Å. A learned potential proposes how the ions follow a strain or a field, and directions in which it slides are pinned. That can leave one cell's modulus a fifth too high. The moduli are Voigt's averages, an upper bound. Neighbours are counted within 1.32 times the cation's usual distance to its three nearest anions, and their means are over the cations. The mean bond length averages each kind of bond's median. The formation energy is from the elements' crystals and molecules, whose runs had their own cutoff and k-meshes, with no correction. The electrons' responses are plain r²SCAN's. ε∞ is from our DFT code, by perturbation theory on a 3×3×3 mesh, with the cells as VASP had relaxed them. The ions' part of κ is VASP's, with Born charges from a finite field at one k-point. The spectrum is VASP's, of independent electrons on a 3×3×3 mesh, with the empty bands raised by HSE06's shift. Tauc's line is fitted where α is 30,000 to 200,000 per cm, and no gap is given where it ends well below the cells' lowest transitions. The index is at 633 nm, from our DFT code's ε∞, with that spectrum's dispersion.", "check_against_measurements": {"summary": "Against measurements on dense films and bulk glasses of oxides and oxynitrides, this method's mean error, and its root-mean-square error in a change, were: density 1% low and 5% (45 cases); Young's modulus 18% low and 21% (29 cases); index 1% high and 3% (34 cases); dielectric constant κ 3% low and 37% (76 cases); Tauc gap 13% low and 23% (31 cases, and 1 with no value). Over amorphous materials of all sorts, they were 1% high and 2% for 50 bond lengths, and 1% high and 13% for 53 coordination numbers. No formation energy or thermal conductivity was compared. Those cases had ε∞ from VASP's finite field at one k-point, so the index and κ with our DFT code's ε∞ haven't been compared with measurements.", "properties": {"density": {"bar": "met", "least_change_taken_as_resolved": "12%"}, "Young's modulus": {"bar": "missed, with an error in a change of 21% (23% among films), against a bar of 11% and 64% for predicting no change", "least_change_taken_as_resolved": "26%"}, "refractive index": {"bar": "missed, with an error in a change of 4.1% among films, against a bar of 3.5% and 19% for predicting no change", "least_change_taken_as_resolved": "7%"}, "dielectric constant κ": {"bar": "missed, with an error in a change of 37% (45% among films), against a bar of 15% and 90% for predicting no change", "least_change_taken_as_resolved": "57%"}, "mean bond length": {"bar": "missed, with an error in a change of 2.7% among films, against a bar of 2% and 22% for predicting no change", "least_change_taken_as_resolved": "4%"}, "mean coordination number": {"bar": "missed, with an error in a change of 13% (15% among films), against a bar of 10% and 69% for predicting no change", "least_change_taken_as_resolved": "17%"}}}, "atoms_in_the_cell": {"In": 24, "O": 56, "Zn": 20}, "density_g_per_cm3": 6.344, "youngs_modulus_gpa": 88.904, "mean_coordination": 4.841, "mean_bond_length_angstrom": 2.084, "formation_energy_ev_per_atom": -1.657, "static_dielectric_constant": 13.947, "refractive_index": 2.226, "bulk_modulus_gpa": 92.355, "shear_modulus_gpa": 33.184, "electronic_dielectric_constant": 4.55, "hse06_gap_between_levels_at_gamma_ev": 1.862, "failures": [], "structure_from_the_learned_potential": {"cubic_cell_side_angstrom": 10.949, "positions_angstrom": {"In": [[4.579, 9.788, 9.998], [8.588, 6.082, 2.742], [0.015, 5.73, 7.028], [8.003, 3.199, 6.443], [6.66, 9.077, 2.36], [2.612, 1.508, 4.358], [1.816, 8.363, 5.691], [7.982, 3.331, 1.533], [9.77, 1.963, 8.604], [8.665, 8.385, 5.426], [9.597, 0.584, 3.658], [6.512, 7.207, 8.155], [9.029, 4.98, 9.658], [6.174, 6.171, 0.264], [6.437, 0.641, 4.608], [0.235, 0.096, 6.338], [3.09, 4.109, 1.518], [1.258, 10.271, 9.322], [3.125, 7.321, 8.455], [0.755, 5.914, 2.62], [5.316, 8.697, 5.555], [4.853, 1.099, 1.758], [7.345, 10.883, 7.565], [2.796, 2.021, 9.773]], "O": [[2.362, 10.618, 5.622], [4.867, 4.611, 0.381], [3.228, 0.198, 8.89], [7.604, 2.047, 8.213], [4.383, 8.862, 7.468], [3.579, 8.035, 4.523], [2.148, 3.461, 3.408], [5.729, 7.2, 2.051], [9.602, 7.244, 6.821], [1.019, 4.221, 0.871], [0.82, 9.288, 7.44], [5.798, 7.968, 10.053], [9.526, 3.048, 10.354], [2.177, 3.813, 8.945], [6.091, 3.752, 6.052], [5.441, 0.691, 6.538], [8.17, 5.303, 0.766], [10.526, 9.258, 9.957], [0.35, 1.525, 4.639], [10.149, 4.753, 3.335], [7.308, 4.389, 3.176], [5.276, 9.901, 3.809], [3.183, 2.665, 6.04], [4.738, 2.761, 8.938], [4.681, 5.929, 8.004], [10.734, 5.997, 9.148], [10.596, 10.296, 2.125], [7.181, 9.813, 5.758], [2.024, 8.89, 1.865], [7.925, 8.801, 8.299], [2.727, 8.804, 9.969], [9.546, 3.99, 7.555], [9.488, 1.893, 1.869], [4.39, 5.198, 4.485], [2.908, 0.395, 2.674], [10.172, 9.828, 4.876], [7.636, 0.003, 2.971], [6.305, 10.862, 9.433], [8.251, 1.708, 5.055], [6.523, 7.054, 6.062], [6.765, 1.826, 0.689], [2.815, 6.181, 10.201], [0.941, 4.278, 5.864], [8.031, 7.867, 3.551], [5.107, 2.01, 3.621], [3.549, 2.264, 0.714], [7.142, 5.605, 9.289], [1.111, 0.974, 10.823], [0.797, 1.458, 7.953], [9.452, 0.142, 7.616], [8.114, 9.488, 0.794], [1.932, 6.677, 6.924], [0.659, 7.327, 4.296], [10.268, 7.225, 1.798], [5.065, 10.113, 1.085], [2.756, 6.116, 2.116]], "Zn": [[6.293, 1.931, 9.719], [0.15, 8.758, 3.164], [8.185, 0.464, 1.135], [1.658, 3.049, 7.229], [4.205, 4.629, 9.438], [0.035, 2.528, 0.685], [3.501, 9.465, 3.008], [2.563, 7.556, 0.607], [9.998, 8.836, 0.757], [4.278, 6.684, 3.226], [4.879, 2.511, 7.026], [0.158, 3.399, 4.236], [1.2, 5.108, 10.085], [1.436, 10.811, 1.489], [9.963, 8.52, 8.281], [7.41, 9.277, 10.055], [5.262, 5.533, 6.199], [2.726, 4.465, 5.053], [5.735, 3.801, 4.039], [3.725, 10.748, 7.033]]}}, "structure_relaxed_by_dft": {"cubic_cell_side_angstrom": 10.908, "positions_angstrom": {"In": [[4.577, 9.748, 9.946], [8.531, 6.083, 2.736], [0.035, 5.685, 6.99], [7.993, 3.2, 6.432], [6.626, 9.063, 2.338], [2.615, 1.511, 4.335], [1.793, 8.303, 5.66], [7.983, 3.338, 1.529], [9.762, 1.952, 8.603], [8.627, 8.342, 5.426], [9.552, 0.56, 3.656], [6.491, 7.18, 8.115], [9.0, 4.973, 9.617], [6.156, 6.147, 0.262], [6.402, 0.653, 4.591], [0.253, 0.074, 6.319], [3.099, 4.102, 1.516], [1.249, 10.223, 9.288], [3.112, 7.297, 8.428], [0.741, 5.852, 2.6], [5.299, 8.672, 5.538], [4.835, 1.107, 1.729], [7.336, 10.854, 7.536], [2.75, 2.019, 9.715]], "O": [[2.361, 10.573, 5.593], [4.872, 4.576, 0.4], [3.222, 0.19, 8.87], [7.593, 2.056, 8.196], [4.386, 8.836, 7.461], [3.561, 8.003, 4.522], [2.131, 3.453, 3.374], [5.709, 7.183, 2.038], [9.549, 7.153, 6.784], [1.018, 4.234, 0.875], [0.836, 9.207, 7.42], [5.794, 7.938, 10.01], [9.497, 3.05, 10.339], [2.118, 3.812, 8.895], [6.088, 3.748, 6.021], [5.422, 0.698, 6.517], [8.149, 5.313, 0.748], [10.473, 9.222, 9.917], [0.351, 1.501, 4.631], [10.065, 4.702, 3.286], [7.256, 4.396, 3.149], [5.246, 9.873, 3.799], [3.174, 2.675, 6.007], [4.695, 2.756, 8.902], [4.665, 5.914, 7.967], [10.682, 6.051, 9.113], [10.536, 10.26, 2.131], [7.16, 9.789, 5.734], [1.981, 8.852, 1.895], [7.922, 8.752, 8.241], [2.715, 8.767, 9.95], [9.549, 3.969, 7.552], [9.467, 1.894, 1.888], [4.359, 5.18, 4.46], [2.887, 0.402, 2.652], [10.152, 9.758, 4.869], [7.588, 0.031, 2.951], [6.305, 10.823, 9.396], [8.228, 1.704, 5.047], [6.512, 7.029, 6.018], [6.748, 1.842, 0.688], [2.832, 6.144, 10.169], [0.908, 4.242, 5.805], [7.999, 7.876, 3.534], [5.047, 2.001, 3.607], [3.508, 2.254, 0.692], [7.108, 5.562, 9.23], [1.078, 0.97, 10.778], [0.832, 1.422, 7.948], [9.435, 0.163, 7.583], [8.09, 9.456, 0.791], [1.949, 6.61, 6.889], [0.636, 7.231, 4.299], [10.229, 7.188, 1.798], [5.037, 10.075, 1.074], [2.742, 6.103, 2.111]], "Zn": [[6.265, 1.946, 9.682], [0.152, 8.692, 3.157], [8.173, 0.474, 1.113], [1.634, 3.03, 7.176], [4.184, 4.618, 9.408], [0.05, 2.533, 0.719], [3.462, 9.448, 3.028], [2.564, 7.532, 0.625], [9.972, 8.805, 0.767], [4.257, 6.676, 3.212], [4.866, 2.525, 6.996], [0.121, 3.358, 4.187], [1.182, 5.123, 10.044], [1.41, 10.778, 1.489], [9.956, 8.373, 8.279], [7.424, 9.235, 10.002], [5.23, 5.511, 6.165], [2.691, 4.473, 5.023], [5.698, 3.784, 4.013], [3.71, 10.725, 7.011]]}}, "run_times": ["melt and quench on the learned potential PET-MAD-S 1.6, 6 runs (100 to 102 atoms): 5,627 to 13,929 s each on 4 vCPUs (AMD EPYC, Intel Xeon).", "r²SCAN response to a field in our DFT code, 4 runs (100 to 102 atoms): 29 to 33 s each on one H100."]}